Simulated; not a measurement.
{"material": "monolayer WS₂ on Td-MoTe₂", "family": "contacts to monolayer semiconductors", "design": {"channel": "WS2", "contact": "Td-MoTe2", "face": null}, "system": "monolayer WS₂ on Td-MoTe₂", "channel": "WS₂", "contact": "Td-MoTe₂", "contact_structure": "Td, of 1T′ sheets", "contact_face": "(001)", "method": "One unstrained sheet on a slab of the contact, relaxed in r²SCAN+rVV10 by our DFT code, with 0.1 eV of Gaussian smearing, from a structure that the learned potential PET-MAD had chosen and relaxed. The free sheet's HSE06 band edges, with spin–orbit shifts from r²SCAN in VASP, are placed by the electrostatic potential at the sheet's innermost atoms. The values are the cells' weighted mean.", "check_against_measurements": {"summary": "Against published spectra of 18 monolayers on clean conductors (such as those of Bruix et al.), hole barriers were 0.20 eV off (root mean square, and 0.64 at worst), and the change from one channel to another 0.13 eV off, while three monolayer transistors' electron barriers (Xing et al. and Liu et al.) were 0.16 to 0.63 eV under the calculated ones. The change from one contact to another is much less sure: in those spectra it was 0.23 eV off, no better than predicting no change (0.20), and in devices, mostly of thicker flakes that were calculated as one sheet, it was 0.34 eV off against 0.42, a gain that rests on one laboratory's series, with only 5 of 14 large calculated changes measured at half their size or more. One more measured contact gave no result, as its relaxation didn't settle. A later comparison, with one spectrum each of MoSSe, WSSe, PtTe₂, phosphorene, arsenene and PbI₂ (such as that of Sakano et al.), was worse: their hole barriers were 0.38 eV off (0.73 for phosphorene), and a change of channel 0.41 eV, against 0.73 for predicting none. Beyond those, only the dichalcogenides of Mo and W, PtSe₂, InSe and GaSe were compared. The other properties, the metallic compounds and most of the other contacts weren't.", "properties": {"electron barrier": {"bar": "missed, with an error of 0.23 eV in a change of contact in spectra, against 0.20 for predicting no change, though it met the bar in devices and, over all the spectra, for a change of channel", "least_change_taken_as_resolved": "0.45 eV"}, "hole barrier": {"bar": "missed, with an error of 0.23 eV in a change of contact in spectra, against 0.20 for predicting no change, though it met the bar in devices and, over all the spectra, for a change of channel", "least_change_taken_as_resolved": "0.45 eV"}}, "failed": {"a barrier's change between two contacts, against spectra": "an error in a change of 0.23 eV, against a bar of 0.40 and 0.20 for predicting no change, though it beat that against devices"}}, "limits": "This is an ideal, clean and static contact to an undoped sheet, unlike a metal that is evaporated straight onto one. The free sheet's edges are moved rigidly, which leaves out the contact's screening of the gap and the mixing of their states. Barriers read from transistors can be far lower. Only pure Fe, Co and Ni have spin, and no charge density wave is looked for. The sheet can shift one thin slab's work function by up to about 0.3 eV.", "definitions": "The electron barrier is the sheet's conduction edge less the Fermi level, and the hole barrier the Fermi level less its valence edge. The spacing is between the two facing planes of atoms. The work of separation parts the two without letting either relax.", "free_sheet": {"structure": "2H", "lattice_A": [3.17, 3.17], "ionisation_energy_eV": 5.89, "electron_affinity_eV": 3.823}, "values": {"electron_barrier_eV": 0.961, "hole_barrier_eV": 1.105, "work_function_of_slab_underside_eV": 4.731, "vacuum_level_change_on_adding_sheet_eV": 0.063, "rigid_work_of_separation_J_per_m2": 0.27, "spacing_between_outer_planes_A": 3.449}, "cells": [{"contact_thickness": "2 layers", "contact_strains": [0.0291, -0.0153], "area_A2": 156.6, "weight": 0.517, "values": {"electron_barrier_eV": 1.023, "hole_barrier_eV": 1.043, "work_function_of_slab_underside_eV": 4.808, "vacuum_level_change_on_adding_sheet_eV": 0.048, "rigid_work_of_separation_J_per_m2": 0.268, "spacing_between_outer_planes_A": 3.448}, "largest_force_eV_per_A": 0.027, "structure_from_learned_potential": {"cell_A": [[9.509, 0.0, 0.0], [0.0, 16.469, 0.0], [0.0, 0.0, 31.728]], "symbols": ["W", "S", "S", "W", "S", "S", "W", "S", "S", "W", "S", "S", "W", "S", "S", "W", "S", "S", "W", "S", "S", "W", "S", "S", "W", "S", "S", "W", "S", "S", "W", "S", "S", "W", "S", "S", "W", "S", "S", "W", "S", "S", "W", "S", "S", "W", "S", "S", "W", "S", "S", "W", "S", "S", "Te", "Te", "Te", "Te", "Te", "Te", "Te", "Te", "Te", "Te", "Te", "Te", "Te", "Te", "Mo", "Mo", "Mo", "Mo", "Mo", "Mo", "Mo", "Mo", "Mo", "Mo", "Mo", "Mo", "Mo", "Mo", "Te", "Te", "Te", "Te", "Te", "Te", "Te", "Te", "Te", "Te", "Te", "Te", "Te", "Te", "Te", "Te", "Te", "Te", "Te", "Te", "Te", "Te", "Te", "Te", "Te", "Te", "Te", "Te", "Mo", "Mo", "Mo", "Mo", "Mo", "Mo", "Mo", "Mo", "Mo", "Mo", "Mo", "Mo", "Mo", "Mo", "Te", "Te", "Te", "Te", "Te", "Te", "Te", "Te", "Te", "Te", "Te", "Te", "Te", "Te"], "positions_A": [[6.667, 10.627, 23.159], [6.667, 12.461, 24.72], [6.664, 12.453, 21.599], [9.836, 10.632, 23.163], [9.833, 12.464, 24.722], [9.835, 12.458, 21.596], [8.25, 13.374, 23.157], [8.252, 15.209, 24.715], [8.253, 15.205, 21.597], [6.666, 16.123, 23.156], [6.672, 17.951, 24.72], [6.666, 17.955, 21.595], [13.01, 10.635, 23.168], [13.005, 12.468, 24.725], [13.001, 12.466, 21.607], [11.416, 13.378, 23.161], [11.417, 15.21, 24.719], [11.424, 15.205, 21.594], [9.837, 16.124, 23.151], [9.834, 17.953, 24.714], [9.839, 17.956, 21.589], [8.25, 18.869, 23.152], [8.252, 20.696, 24.717], [8.244, 20.703, 21.592], [6.664, 21.611, 23.163], [6.667, 23.443, 24.721], [6.66, 23.439, 21.598], [14.591, 13.378, 23.16], [14.593, 15.208, 24.72], [14.593, 15.206, 21.595], [13.006, 16.118, 23.16], [13.001, 17.95, 24.724], [13.013, 17.946, 21.606], [11.421, 18.868, 23.156], [11.415, 20.696, 24.719], [11.422, 20.697, 21.591], [9.834, 21.612, 23.153], [9.834, 23.44, 24.718], [9.846, 23.446, 21.598], [8.252, 24.355, 23.156], [8.252, 26.184, 24.72], [8.257, 26.182, 21.595], [14.59, 18.861, 23.168], [14.588, 20.697, 24.728], [14.583, 20.691, 21.617], [12.999, 21.613, 23.164], [13.005, 23.442, 24.725], [13.007, 23.44, 21.596], [11.424, 24.357, 23.163], [11.42, 26.188, 24.728], [11.432, 26.192, 21.613], [14.587, 24.356, 23.161], [14.594, 26.186, 24.725], [14.59, 26.185, 21.599], [0.197, -0.252, 18.298], [2.82, 2.28, 18.078], [5.639, 4.514, 18.24], [1.476, 9.302, 18.099], [8.311, 6.755, 18.312], [4.298, 11.565, 18.262], [6.979, 13.909, 18.261], [6.272, 0.956, 17.595], [8.954, 3.233, 17.766], [2.234, 5.781, 17.538], [7.617, 10.276, 17.704], [4.947, 8.052, 17.667], [0.871, 12.781, 17.591], [3.632, 15.153, 17.709], [7.974, 15.539, 16.342], [0.951, 1.344, 16.262], [3.978, 3.958, 16.221], [9.146, 8.305, 16.319], [6.564, 6.147, 16.294], [2.628, 11.03, 16.234], [5.191, 13.214, 16.309], [1.405, 15.155, 16.107], [3.89, 0.959, 16.027], [6.687, 3.273, 16.067], [2.724, 8.181, 16.037], [9.271, 5.464, 16.137], [5.318, 10.339, 16.061], [7.916, 12.545, 16.148], [8.233, 1.344, 14.693], [1.515, 3.716, 14.802], [4.254, 6.216, 14.687], [9.653, 10.718, 14.876], [6.928, 8.441, 14.724], [2.916, 13.263, 14.647], [5.587, 15.536, 14.805], [9.054, 14.231, 14.287], [2.166, 0.279, 14.068], [4.907, 2.581, 14.108], [0.888, 7.185, 14.251], [7.613, 4.898, 14.107], [3.568, 9.736, 14.047], [6.265, 11.99, 14.122], [6.969, 0.188, 11.104], [0.177, 2.541, 11.104], [2.894, 4.894, 11.104], [8.327, 9.599, 11.104], [5.61, 7.246, 11.104], [1.535, 11.952, 11.104], [4.252, 14.305, 11.104], [0.836, 15.504, 10.491], [3.553, 1.387, 10.491], [6.27, 3.74, 10.491], [2.194, 8.446, 10.491], [8.986, 6.093, 10.491], [4.911, 10.798, 10.491], [7.628, 13.151, 10.491], [8.744, 0.883, 9.156], [1.952, 3.236, 9.156], [4.669, 5.588, 9.156], [0.594, 10.294, 9.156], [7.386, 7.941, 9.156], [3.31, 12.647, 9.156], [6.027, 15.0, 9.156], [5.92, 1.4, 8.945], [8.636, 3.752, 8.945], [1.844, 6.105, 8.945], [7.278, 10.811, 8.945], [4.561, 8.458, 8.945], [0.486, 13.163, 8.945], [3.203, 15.516, 8.945], [8.395, 15.01, 7.577], [1.603, 0.894, 7.577], [4.32, 3.247, 7.577], [0.245, 7.952, 7.577], [7.037, 5.599, 7.577], [2.961, 10.305, 7.577], [5.678, 12.658, 7.577], [7.689, 2.101, 7.0], [0.897, 4.454, 7.0], [3.614, 6.807, 7.0], [9.047, 11.512, 7.0], [6.33, 9.16, 7.0], [2.255, 13.865, 7.0], [4.972, 16.218, 7.0]]}, "structure_after_dft": {"cell_A": [[9.509, 0.0, 0.0], [0.0, 16.469, 0.0], [0.0, 0.0, 31.728]], "symbols": ["W", "S", "S", "W", "S", "S", "W", "S", "S", "W", "S", "S", "W", "S", "S", "W", "S", "S", "W", "S", "S", "W", "S", "S", "W", "S", "S", "W", "S", "S", "W", "S", "S", "W", "S", "S", "W", "S", "S", "W", "S", "S", "W", "S", "S", "W", "S", "S", "W", "S", "S", "W", "S", "S", "Te", "Te", "Te", "Te", "Te", "Te", "Te", "Te", "Te", "Te", "Te", "Te", "Te", "Te", "Mo", "Mo", "Mo", "Mo", "Mo", "Mo", "Mo", "Mo", "Mo", "Mo", "Mo", "Mo", "Mo", "Mo", "Te", "Te", "Te", "Te", "Te", "Te", "Te", "Te", "Te", "Te", "Te", "Te", "Te", "Te", "Te", "Te", "Te", "Te", "Te", "Te", "Te", "Te", "Te", "Te", "Te", "Te", "Te", "Te", "Mo", "Mo", "Mo", "Mo", "Mo", "Mo", "Mo", "Mo", "Mo", "Mo", "Mo", "Mo", "Mo", "Mo", "Te", "Te", "Te", "Te", "Te", "Te", "Te", "Te", "Te", "Te", "Te", "Te", "Te", "Te"], "positions_A": [[6.667, 10.627, 23.152], [6.667, 12.459, 24.714], [6.662, 12.454, 21.591], [9.834, 10.633, 23.158], [9.829, 12.463, 24.719], [9.835, 12.46, 21.588], [8.249, 13.376, 23.15], [8.252, 15.207, 24.711], [8.25, 15.209, 21.588], [6.666, 16.124, 23.152], [6.674, 17.95, 24.72], [6.664, 17.956, 21.59], [13.01, 10.637, 23.164], [13.005, 12.468, 24.723], [12.998, 12.468, 21.603], [11.414, 13.379, 23.16], [11.414, 15.209, 24.719], [11.423, 15.205, 21.588], [9.836, 16.124, 23.148], [9.835, 17.952, 24.712], [9.84, 17.958, 21.585], [8.251, 18.869, 23.15], [8.252, 20.698, 24.712], [8.246, 20.699, 21.582], [6.664, 21.611, 23.154], [6.667, 23.442, 24.712], [6.657, 23.44, 21.586], [14.59, 13.378, 23.155], [14.595, 15.206, 24.719], [14.588, 15.208, 21.588], [13.005, 16.116, 23.161], [13.002, 17.948, 24.726], [13.014, 17.943, 21.609], [11.423, 18.867, 23.155], [11.414, 20.697, 24.716], [11.423, 20.695, 21.585], [9.835, 21.611, 23.147], [9.834, 23.44, 24.711], [9.844, 23.445, 21.587], [8.251, 24.354, 23.146], [8.251, 26.18, 24.714], [8.255, 26.185, 21.584], [14.592, 18.862, 23.168], [14.589, 20.699, 24.725], [14.579, 20.689, 21.613], [13.0, 21.613, 23.16], [13.005, 23.444, 24.72], [13.004, 23.442, 21.586], [11.423, 24.358, 23.157], [11.421, 26.189, 24.723], [11.429, 26.197, 21.611], [14.587, 24.357, 23.154], [14.595, 26.185, 24.72], [14.589, 26.186, 21.589], [0.173, -0.192, 18.158], [2.874, 2.181, 18.141], [5.617, 4.524, 18.125], [1.518, 9.197, 18.131], [8.314, 6.865, 18.136], [4.256, 11.549, 18.152], [6.967, 13.93, 18.164], [6.305, 0.959, 17.573], [9.023, 3.306, 17.57], [2.233, 5.662, 17.565], [7.664, 10.36, 17.57], [4.95, 8.008, 17.564], [0.881, 12.716, 17.578], [3.591, 15.072, 17.59], [7.927, 15.557, 16.227], [1.129, 1.437, 16.216], [3.853, 3.795, 16.207], [9.274, 8.49, 16.201], [6.574, 6.152, 16.194], [2.495, 10.847, 16.219], [5.214, 13.204, 16.235], [1.24, 15.045, 16.01], [3.949, 0.925, 16.006], [6.674, 3.282, 15.986], [2.594, 7.982, 15.986], [9.386, 5.627, 15.991], [5.31, 10.336, 15.994], [8.03, 12.693, 16.012], [8.288, 1.406, 14.68], [1.497, 3.76, 14.676], [4.212, 6.116, 14.668], [9.645, 10.828, 14.687], [6.925, 8.476, 14.665], [2.858, 13.177, 14.696], [5.57, 15.527, 14.694], [8.993, 14.326, 14.076], [2.199, 0.202, 14.069], [4.913, 2.552, 14.061], [0.838, 7.264, 14.052], [7.637, 4.91, 14.048], [3.553, 9.626, 14.058], [6.274, 11.984, 14.073], [6.969, 0.188, 11.18], [0.177, 2.541, 11.18], [2.894, 4.894, 11.18], [8.327, 9.599, 11.18], [5.61, 7.246, 11.18], [1.535, 11.952, 11.18], [4.252, 14.305, 11.18], [0.836, 15.504, 10.562], [3.553, 1.387, 10.562], [6.27, 3.74, 10.562], [2.194, 8.446, 10.562], [8.986, 6.093, 10.562], [4.911, 10.798, 10.562], [7.628, 13.151, 10.562], [8.744, 0.883, 9.247], [1.952, 3.236, 9.247], [4.669, 5.588, 9.247], [0.594, 10.294, 9.247], [7.386, 7.941, 9.247], [3.31, 12.647, 9.247], [6.027, 15.0, 9.247], [5.92, 1.4, 9.023], [8.636, 3.752, 9.023], [1.844, 6.105, 9.023], [7.278, 10.811, 9.023], [4.561, 8.458, 9.023], [0.486, 13.163, 9.023], [3.203, 15.516, 9.023], [8.395, 15.01, 7.676], [1.603, 0.894, 7.676], [4.32, 3.247, 7.676], [0.245, 7.952, 7.676], [7.037, 5.599, 7.676], [2.961, 10.305, 7.676], [5.678, 12.658, 7.676], [7.689, 2.101, 7.092], [0.897, 4.454, 7.092], [3.614, 6.807, 7.092], [9.047, 11.512, 7.092], [6.33, 9.16, 7.092], [2.255, 13.865, 7.092], [4.972, 16.218, 7.092]]}}, {"contact_thickness": "2 layers", "contact_strains": [0.0027, -0.0175], "area_A2": 174.0, "weight": 0.483, "values": {"electron_barrier_eV": 0.894, "hole_barrier_eV": 1.172, "work_function_of_slab_underside_eV": 4.649, "vacuum_level_change_on_adding_sheet_eV": 0.08, "rigid_work_of_separation_J_per_m2": 0.272, "spacing_between_outer_planes_A": 3.449}, "largest_force_eV_per_A": 0.018, "structure_from_learned_potential": {"cell_A": [[-6.339, 0.0, 0.0], [-0.0, -27.449, 0.0], [0.0, 0.0, 32.024]], "symbols": ["W", "S", "S", "W", "S", "S", "W", "S", "S", "W", "S", "S", "W", "S", "S", "W", "S", "S", "W", "S", "S", "W", "S", "S", "W", "S", "S", "W", "S", "S", "W", "S", "S", "W", "S", "S", "W", "S", "S", "W", "S", "S", "W", "S", "S", "W", "S", "S", "W", "S", "S", "W", "S", "S", "W", "S", "S", "W", "S", "S", "Te", "Te", "Te", "Te", "Te", "Te", "Te", "Te", "Te", "Te", "Te", "Te", "Te", "Te", "Te", "Te", "Mo", "Mo", "Mo", "Mo", "Mo", "Mo", "Mo", "Mo", "Mo", "Mo", "Mo", "Mo", "Mo", "Mo", "Mo", "Mo", "Te", "Te", "Te", "Te", "Te", "Te", "Te", "Te", "Te", "Te", "Te", "Te", "Te", "Te", "Te", "Te", "Te", "Te", "Te", "Te", "Te", "Te", "Te", "Te", "Te", "Te", "Te", "Te", "Te", "Te", "Te", "Te", "Mo", "Mo", "Mo", "Mo", "Mo", "Mo", "Mo", "Mo", "Mo", "Mo", "Mo", "Mo", "Mo", "Mo", "Mo", "Mo", "Te", "Te", "Te", "Te", "Te", "Te", "Te", "Te", "Te", "Te", "Te", "Te", "Te", "Te", "Te", "Te"], "positions_A": [[-8.881, -42.568, 23.448], [-8.88, -40.746, 25.022], [-8.876, -40.735, 21.895], [-5.708, -42.569, 23.451], [-5.707, -40.744, 25.022], [-5.702, -40.73, 21.907], [-7.296, -39.827, 23.466], [-7.296, -37.991, 25.024], [-7.298, -38.002, 21.909], [-8.882, -37.078, 23.458], [-8.88, -35.241, 25.009], [-8.874, -35.254, 21.884], [-4.121, -39.822, 23.463], [-4.124, -37.991, 25.023], [-4.124, -37.996, 21.895], [-5.709, -37.083, 23.46], [-5.708, -35.242, 25.009], [-5.706, -35.264, 21.89], [-7.294, -34.336, 23.443], [-7.295, -32.502, 25.0], [-7.294, -32.508, 21.878], [-8.88, -31.59, 23.437], [-8.879, -29.765, 25.007], [-8.873, -29.755, 21.882], [-4.124, -34.335, 23.442], [-4.125, -32.502, 24.999], [-4.129, -32.505, 21.875], [-5.71, -31.589, 23.439], [-5.708, -29.763, 25.008], [-5.705, -29.75, 21.888], [-7.294, -28.844, 23.452], [-7.296, -27.018, 25.022], [-7.297, -27.006, 21.906], [-8.882, -26.097, 23.461], [-8.878, -24.265, 25.02], [-8.875, -24.273, 21.892], [-4.122, -28.843, 23.449], [-4.123, -27.019, 25.021], [-4.124, -27.011, 21.894], [-5.707, -26.102, 23.464], [-5.706, -24.265, 25.021], [-5.701, -24.277, 21.906], [-7.294, -23.358, 23.456], [-7.294, -21.517, 25.004], [-7.294, -21.54, 21.885], [-8.879, -20.61, 23.436], [-8.878, -18.778, 24.994], [-8.871, -18.78, 21.87], [-4.12, -23.353, 23.454], [-4.123, -21.516, 25.003], [-4.125, -21.53, 21.878], [-5.709, -20.611, 23.438], [-5.707, -18.778, 24.995], [-5.706, -18.783, 21.873], [-7.292, -17.864, 23.435], [-7.295, -16.041, 25.006], [-7.295, -16.023, 21.886], [-4.122, -17.865, 23.433], [-4.124, -16.043, 25.005], [-4.126, -16.029, 21.88], [-0.17, 0.01, 18.482], [-0.194, -3.417, 18.487], [-0.196, -6.839, 18.486], [-0.166, -10.267, 18.484], [-0.208, -13.713, 18.483], [-0.186, -17.145, 18.48], [-0.185, -20.559, 18.478], [-0.213, -23.994, 18.484], [-3.374, -25.709, 17.914], [-3.378, -1.7, 17.907], [-3.375, -5.129, 17.904], [-3.376, -8.556, 17.908], [-3.371, -11.994, 17.917], [-3.377, -15.418, 17.902], [-3.386, -18.853, 17.895], [-3.377, -22.286, 17.902], [-5.858, -25.712, 16.517], [-5.856, -1.706, 16.51], [-5.859, -5.13, 16.513], [-5.855, -8.554, 16.512], [-5.856, -11.995, 16.517], [-5.862, -15.423, 16.511], [-5.862, -18.854, 16.5], [-5.863, -22.287, 16.511], [-1.796, 0.016, 16.321], [-1.797, -3.417, 16.314], [-1.796, -6.845, 16.313], [-1.793, -10.279, 16.323], [-1.8, -13.708, 16.309], [-1.8, -17.139, 16.31], [-1.8, -20.572, 16.31], [-1.801, -24.003, 16.308], [-4.278, 0.016, 14.95], [-4.278, -3.419, 14.942], [-4.278, -6.845, 14.942], [-4.276, -10.279, 14.951], [-4.282, -13.709, 14.943], [-4.282, -17.138, 14.938], [-4.283, -20.575, 14.938], [-4.284, -24.004, 14.942], [-1.128, -25.721, 14.342], [-1.134, -1.697, 14.342], [-1.128, -5.13, 14.337], [-1.131, -8.564, 14.342], [-1.127, -11.988, 14.343], [-1.131, -15.423, 14.336], [-1.141, -18.855, 14.332], [-1.131, -22.286, 14.335], [-4.501, -25.734, 11.136], [-4.501, -1.716, 11.136], [-4.501, -5.147, 11.136], [-4.501, -8.578, 11.136], [-4.501, -12.009, 11.136], [-4.501, -15.44, 11.136], [-4.501, -18.871, 11.136], [-4.501, -22.302, 11.136], [-1.301, 0.0, 10.54], [-1.301, -3.431, 10.54], [-1.301, -6.862, 10.54], [-1.301, -10.293, 10.54], [-1.301, -13.724, 10.54], [-1.301, -17.156, 10.54], [-1.301, -20.587, 10.54], [-1.301, -24.018, 10.54], [-5.15, 0.0, 9.159], [-5.15, -3.431, 9.159], [-5.15, -6.862, 9.159], [-5.15, -10.293, 9.159], [-5.15, -13.724, 9.159], [-5.15, -17.156, 9.159], [-5.15, -20.587, 9.159], [-5.15, -24.018, 9.159], [-2.869, -25.734, 8.969], [-2.869, -1.716, 8.969], [-2.869, -5.147, 8.969], [-2.869, -8.578, 8.969], [-2.869, -12.009, 8.969], [-2.869, -15.44, 8.969], [-2.869, -18.871, 8.969], [-2.869, -22.302, 8.969], [-0.381, -25.734, 7.564], [-0.381, -1.716, 7.564], [-0.381, -5.147, 7.564], [-0.381, -8.578, 7.564], [-0.381, -12.009, 7.564], [-0.381, -15.44, 7.564], [-0.381, -18.871, 7.564], [-0.381, -22.302, 7.564], [-3.508, 0.0, 7.0], [-3.508, -3.431, 7.0], [-3.508, -6.862, 7.0], [-3.508, -10.293, 7.0], [-3.508, -13.724, 7.0], [-3.508, -17.156, 7.0], [-3.508, -20.587, 7.0], [-3.508, -24.018, 7.0]]}, "structure_after_dft": {"cell_A": [[-6.339, 0.0, 0.0], [-0.0, -27.449, 0.0], [0.0, 0.0, 32.024]], "symbols": ["W", "S", "S", "W", "S", "S", "W", "S", "S", "W", "S", "S", "W", "S", "S", "W", "S", "S", "W", "S", "S", "W", "S", "S", "W", "S", "S", "W", "S", "S", "W", "S", "S", "W", "S", "S", "W", "S", "S", "W", "S", "S", "W", "S", "S", "W", "S", "S", "W", "S", "S", "W", "S", "S", "W", "S", "S", "W", "S", "S", "Te", "Te", "Te", "Te", "Te", "Te", "Te", "Te", "Te", "Te", "Te", "Te", "Te", "Te", "Te", "Te", "Mo", "Mo", "Mo", "Mo", "Mo", "Mo", "Mo", "Mo", "Mo", "Mo", "Mo", "Mo", "Mo", "Mo", "Mo", "Mo", "Te", "Te", "Te", "Te", "Te", "Te", "Te", "Te", "Te", "Te", "Te", "Te", "Te", "Te", "Te", "Te", "Te", "Te", "Te", "Te", "Te", "Te", "Te", "Te", "Te", "Te", "Te", "Te", "Te", "Te", "Te", "Te", "Mo", "Mo", "Mo", "Mo", "Mo", "Mo", "Mo", "Mo", "Mo", "Mo", "Mo", "Mo", "Mo", "Mo", "Mo", "Mo", "Te", "Te", "Te", "Te", "Te", "Te", "Te", "Te", "Te", "Te", "Te", "Te", "Te", "Te", "Te", "Te"], "positions_A": [[-8.877, -42.567, 23.422], [-8.873, -40.747, 24.999], [-8.873, -40.732, 21.866], [-5.703, -42.567, 23.423], [-5.701, -40.744, 24.999], [-5.696, -40.725, 21.882], [-7.29, -39.826, 23.441], [-7.293, -37.99, 25.0], [-7.298, -38.001, 21.884], [-8.878, -37.075, 23.432], [-8.873, -35.237, 24.979], [-8.871, -35.256, 21.848], [-4.114, -39.82, 23.44], [-4.12, -37.988, 24.999], [-4.12, -37.997, 21.866], [-5.705, -37.083, 23.433], [-5.703, -35.24, 24.979], [-5.699, -35.266, 21.858], [-7.288, -34.335, 23.41], [-7.29, -32.502, 24.966], [-7.291, -32.507, 21.842], [-8.876, -31.589, 23.404], [-8.872, -29.768, 24.979], [-8.871, -29.751, 21.848], [-4.118, -34.333, 23.41], [-4.121, -32.501, 24.967], [-4.124, -32.505, 21.838], [-5.705, -31.587, 23.404], [-5.703, -29.765, 24.978], [-5.7, -29.743, 21.856], [-7.29, -28.843, 23.423], [-7.292, -27.02, 24.999], [-7.297, -27.001, 21.882], [-8.879, -26.095, 23.44], [-8.873, -24.264, 25.0], [-8.873, -24.272, 21.866], [-4.116, -28.842, 23.423], [-4.12, -27.022, 24.999], [-4.12, -27.008, 21.866], [-5.703, -26.102, 23.442], [-5.701, -24.266, 25.0], [-5.695, -24.277, 21.885], [-7.288, -23.358, 23.433], [-7.291, -21.516, 24.98], [-7.293, -21.541, 21.859], [-8.876, -20.608, 23.41], [-8.872, -18.776, 24.967], [-8.87, -18.78, 21.838], [-4.115, -23.351, 23.432], [-4.12, -21.512, 24.98], [-4.122, -21.532, 21.849], [-5.705, -20.611, 23.41], [-5.703, -18.777, 24.966], [-5.701, -18.782, 21.841], [-7.288, -17.863, 23.404], [-7.29, -16.041, 24.978], [-7.293, -16.019, 21.856], [-4.117, -17.864, 23.404], [-4.121, -16.044, 24.979], [-4.122, -16.027, 21.848], [-0.131, -0.007, 18.409], [-0.15, -3.433, 18.412], [-0.157, -6.854, 18.411], [-0.128, -10.284, 18.406], [-0.167, -13.728, 18.408], [-0.141, -17.161, 18.413], [-0.136, -20.576, 18.412], [-0.17, -24.01, 18.406], [-3.374, -25.727, 17.855], [-3.377, -1.716, 17.853], [-3.375, -5.145, 17.849], [-3.376, -8.571, 17.853], [-3.374, -12.01, 17.855], [-3.374, -15.435, 17.852], [-3.38, -18.868, 17.852], [-3.375, -22.303, 17.853], [-5.841, -25.73, 16.452], [-5.838, -1.721, 16.445], [-5.842, -5.145, 16.447], [-5.839, -8.566, 16.446], [-5.84, -12.011, 16.45], [-5.843, -15.442, 16.45], [-5.838, -18.868, 16.443], [-5.842, -22.295, 16.45], [-1.795, 0.0, 16.274], [-1.796, -3.431, 16.267], [-1.797, -6.857, 16.264], [-1.794, -10.289, 16.274], [-1.798, -13.724, 16.262], [-1.796, -17.155, 16.271], [-1.796, -20.582, 16.272], [-1.799, -24.014, 16.261], [-4.258, 0.002, 14.89], [-4.258, -3.431, 14.883], [-4.259, -6.857, 14.881], [-4.257, -10.291, 14.89], [-4.263, -13.724, 14.885], [-4.257, -17.153, 14.885], [-4.257, -20.585, 14.885], [-4.265, -24.014, 14.886], [-1.149, -25.734, 14.3], [-1.153, -1.713, 14.298], [-1.149, -5.143, 14.294], [-1.152, -8.577, 14.298], [-1.15, -12.004, 14.3], [-1.149, -15.442, 14.297], [-1.155, -18.869, 14.298], [-1.15, -22.295, 14.297], [-4.501, -25.734, 11.218], [-4.501, -1.716, 11.218], [-4.501, -5.147, 11.218], [-4.501, -8.578, 11.218], [-4.501, -12.009, 11.218], [-4.501, -15.44, 11.218], [-4.501, -18.871, 11.218], [-4.501, -22.302, 11.218], [-1.301, 0.0, 10.622], [-1.301, -3.431, 10.622], [-1.301, -6.862, 10.622], [-1.301, -10.293, 10.622], [-1.301, -13.724, 10.622], [-1.301, -17.156, 10.622], [-1.301, -20.587, 10.622], [-1.301, -24.018, 10.622], [-5.15, 0.0, 9.249], [-5.15, -3.431, 9.249], [-5.15, -6.862, 9.249], [-5.15, -10.293, 9.249], [-5.15, -13.724, 9.249], [-5.15, -17.156, 9.249], [-5.15, -20.587, 9.249], [-5.15, -24.018, 9.249], [-2.869, -25.734, 9.056], [-2.869, -1.716, 9.056], [-2.869, -5.147, 9.056], [-2.869, -8.578, 9.056], [-2.869, -12.009, 9.056], [-2.869, -15.44, 9.056], [-2.869, -18.871, 9.056], [-2.869, -22.302, 9.056], [-0.381, -25.734, 7.671], [-0.381, -1.716, 7.671], [-0.381, -5.147, 7.671], [-0.381, -8.578, 7.671], [-0.381, -12.009, 7.671], [-0.381, -15.44, 7.671], [-0.381, -18.871, 7.671], [-0.381, -22.302, 7.671], [-3.508, 0.0, 7.092], [-3.508, -3.431, 7.092], [-3.508, -6.862, 7.092], [-3.508, -10.293, 7.092], [-3.508, -13.724, 7.092], [-3.508, -17.156, 7.092], [-3.508, -20.587, 7.092], [-3.508, -24.018, 7.092]]}}], "run_times": ["starting structure from the learned potential PET-MAD, 2 runs (138 to 156 atoms): 104 to 113 s each on 16 vCPUs (Intel Xeon).", "r²SCAN+rVV10 relaxation in our DFT code, 2 runs (138 to 156 atoms): 1,815 to 2,760 s each on 60 vCPUs (AMD EPYC).", "r²SCAN+rVV10 single point in our DFT code, 2 runs (138 to 156 atoms): 253 to 284 s each on 60 vCPUs (AMD EPYC).", "r²SCAN+rVV10 single points on the whole and its two parts in our DFT code, 2 runs (138 to 156 atoms): 148 to 262 s each on 60 vCPUs (AMD EPYC)."]}